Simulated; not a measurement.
{"material": "amorphous Al₆₂Y₂₅Sr₁₃ oxide", "nominal_atomic_percent": {"Al": 25.46, "O": 58.93, "Sr": 5.34, "Y": 10.27}, "how_its_cells_were_made": "The learned potential PET-MAD-S 1.6 cooled 6 melts of about 101 atoms (starting temperature 3500 to 4100 K) at 77 to 90 K/ps, with its pressure corrected to DFT's, to 45% of their starting temperature, and then to 300 K in a few ps. VASP, in r²SCAN+rVV10 without spin, then relaxed each glass's atoms and volume at 0 K. Springs kept the hot anions from pairing. So fast a quench leaves more disorder than a real glass has, and the composition may really crystallise or unmix.", "cell": "Number 1 of 6. One cell's values scatter about the glass's.", "atoms_in_the_cell": {"Al": 26, "O": 59, "Sr": 5, "Y": 10}, "structure": {"method": "A learned potential's quench, last relaxed in r²SCAN+rVV10 by our DFT code.", "cubic_cell_side_angstrom": 10.827, "positions_angstrom": {"Al": [[7.01, 1.83, 5.32], [10.52, 9.27, 3.89], [4.98, 6.85, 0.18], [6.96, 4.56, 1.57], [7.38, 7.31, 5.87], [2.24, 2.47, 4.97], [2.54, 5.56, 5.22], [2.12, 0.17, 2.65], [9.12, 9.16, 6.61], [5.51, 9.37, 6.58], [2.51, 3.9, 7.69], [6.4, 0.85, 8.69], [0.01, 5.72, 3.58], [3.91, 10.54, 8.39], [10.8, 7.08, 5.82], [9.66, 0.43, 8.88], [8.41, 5.95, 9.9], [0.18, 4.44, 9.34], [4.87, 2.38, 6.73], [7.85, 4.65, 4.58], [1.99, 4.56, 2.41], [10.55, 10.06, 1.18], [2.0, 7.78, 1.64], [2.81, 5.25, 10.49], [9.88, 3.72, 1.18], [0.13, 2.26, 7.28]], "O": [[0.06, 3.25, 10.64], [5.65, 8.38, 10.54], [9.37, 4.91, 8.89], [7.1, 5.54, 5.95], [5.64, 9.98, 8.28], [7.39, 9.01, 6.74], [3.21, 7.0, 0.6], [5.45, 0.83, 10.3], [8.23, 3.16, 5.43], [6.07, 3.23, 0.94], [9.79, 10.01, 5.28], [9.81, 9.68, 8.08], [7.38, 7.65, 4.11], [2.81, 3.61, 9.39], [6.14, 0.22, 1.9], [6.68, 1.48, 7.01], [7.04, 2.54, 9.39], [9.41, 9.67, 2.5], [5.12, 8.52, 2.81], [9.33, 1.93, 7.85], [2.84, 10.28, 9.73], [9.14, 5.35, 3.66], [5.43, 3.81, 7.68], [8.77, 2.56, 1.77], [0.6, 0.6, 1.87], [0.26, 4.1, 2.49], [7.72, 0.83, 4.17], [10.53, 7.53, 4.04], [2.57, 4.06, 4.07], [3.47, 6.77, 4.4], [0.74, 3.83, 7.76], [0.53, 8.5, 0.98], [2.78, 9.31, 2.18], [5.4, 2.48, 5.07], [5.51, 7.59, 6.24], [0.75, 5.58, 5.22], [6.64, 4.55, 3.31], [3.07, 2.73, 6.48], [3.09, 5.36, 6.88], [3.61, 9.71, 6.82], [3.11, 0.98, 1.31], [3.06, 4.23, 1.13], [5.39, 10.12, 5.01], [9.16, 7.36, 6.4], [0.64, 2.04, 5.61], [10.34, 0.05, 10.49], [7.91, 0.08, 9.45], [8.92, 7.57, 10.33], [1.33, 9.89, 4.05], [8.55, 5.02, 0.71], [4.43, 1.4, 8.16], [0.98, 7.99, 6.82], [7.01, 6.32, 8.89], [1.42, 6.28, 2.51], [6.11, 6.13, 1.34], [2.8, 1.2, 3.95], [1.22, 5.75, 9.88], [0.76, 1.03, 8.38], [4.47, 5.6, 9.8]], "Sr": [[0.55, 8.11, 9.3], [4.73, 2.29, 2.78], [9.84, 1.67, 3.77], [8.77, 7.28, 2.0], [1.26, 10.33, 6.52]], "Y": [[1.53, 1.28, 10.53], [7.83, 3.59, 7.7], [4.93, 3.04, 9.89], [5.52, 6.57, 3.54], [6.89, 9.83, 3.52], [7.35, 8.7, 9.21], [7.38, 1.39, 0.54], [4.5, 10.08, 0.75], [5.18, 5.92, 7.64], [3.56, 9.01, 4.38]]}}, "density": {"method": "The volume that VASP's r²SCAN+rVV10 gave after the learned potential's quench.", "known_error": "It was 4% from the measured density (root mean square) in 45 oxide glasses and dense films.", "g_per_cm3": 3.89}, "thermal_conductivity": {"method": "Calculated by the harmonic theory of Allen and Feldman, in r²SCAN+rVV10 without spin, by our plane-wave PAW DFT code. That relaxed the cell's atoms again at its volume, to 0.003 eV/Å, and found its force constants by perturbation theory, at 500 eV and Γ. They were interpolated to 4×4×4 wavevectors, with the long-ranged forces of the Born charges. A mode's diffusivity sums its couplings to the others by the heat flux, and we gave that sum's delta function a Gaussian's standard deviation of 1.3 meV, which is four spacings of the lower half of the modes. The modes have Bose–Einstein statistics, and the structure is frozen at every temperature. Anharmonicity, the long free paths of sound waves, any electrons' heat and a film's interfaces are left out.", "known_error": "It usually reads low, and it failed its check on films. For about 55 bulk oxide glasses at room temperature, it gave a median 0.8 of the measured value, and 0.65 to 1.1 for eight in ten. About a quarter of those were measured as diffusivities, which we multiplied by our own heat capacities. For 19 oxide and nitride films the median was 0.8 too, but that range was 0.5 to 1.6, and it predicted the changes between one laboratory's films no better than assuming none. In–Zn and In–Ga–Zn oxides read 0.45 to 0.75, and no oxide of Hf or Zr could be checked. Other temperatures are nearly unchecked, and the cold values can be much lower still, as Si₃N₄'s was at 100 K.", "at_300_k_w_per_m_k": 0.957, "along_x_y_and_z_at_300_k_w_per_m_k": [0.988, 0.861, 1.02], "by_temperature_w_per_m_k": {"100 K": 0.44, "150 K": 0.639, "200 K": 0.782, "250 K": 0.884, "300 K": 0.957, "400 K": 1.05, "500 K": 1.1, "600 K": 1.13}}, "dielectric_response": {"method": "Perturbation theory in r²SCAN+rVV10 by our DFT code, on a shifted 2×2×2 mesh, with the ions' part from the harmonic modes at Γ. One soft mode can dominate that part in a cell.", "known_error": "These weren't themselves checked against measurements. In 356 oxide cells both constants were a median 2% above those of a method in VASP, whose static constant erred by about 25% against measured oxides. That one was 1.6 to 1.8 times too high for five of nine films with much La or Zr, and only 0.4 to 0.6 of the four highest measured constants, those of Nb₂O₅, SrTa₂O₆, LaLuO₃ and a bismuth borate.", "electronic_dielectric_constant": 3.11, "static_dielectric_constant": 11.0, "mean_born_charges_e": {"Al": 2.65, "O": -1.99, "Sr": 2.5, "Y": 3.56}}, "run_times": ["r²SCAN+rVV10 relaxation, perturbation theory with a field and Allen–Feldman sums in our DFT code (100 atoms): 442 s on 16 vCPUs (AMD EPYC)."]}